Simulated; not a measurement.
{"formula": "SmPt2Si2", "space_group": "P4/nmm", "property": "surface energy and work function", "of": {"face": "(1 0 1)", "termination": "half a plane of Sm, with PtSi at 0.95 Å beneath it as cut"}, "method": {"name": "r²SCAN on a slab", "program": "our DFT code", "known_error": "In our r²SCAN tests, work functions were 0.2 eV too low on average and up to 0.7 (37 faces of 16 crystals), and five elements' mean surface energies within 21% of measurement; compounds' are untested."}, "notes": ["The surface stress is rough: in our test on one face of a metal, it went from 0.8 to 1.9 N/m with the mesh and the thickness.", "The cut leaves half of one plane on each side, and a face that ends in a whole plane can have very different values.", "The cut breaks 22.2 Sm–Pt (3.22 to 3.27 Å), 13.3 Sm–Si (3.20 to 3.22 Å), 8.9 Pt–Si (2.43 to 2.48 Å) and 4.4 Pt–Pt (2.99 Å) bonds per nm², for the two new faces together.", "The slab is bare and stoichiometric. A learned potential (PET-OMat) chose its cut and starting positions, from which r²SCAN relaxed it. A reconstruction may have been missed, and no other thickness was tried.", "The values leave out spin–orbit coupling.", "The remaining notes are on the crystal's structure and ground state.", "Sm is calculated as trivalent, with its 4f electrons held in the core, so their moment and levels are left out. Its PAW file is pslibrary's, regenerated with an added f projector that was set by agreement with VASP.", "The ground state's values with spin–orbit coupling are our DFT code's without it, plus the changes that VASP finds in r²SCAN, since our DFT code can't add it with our PAW files that hold 4f electrons in the core."], "values": {"surface_energy_J_per_m2": 1.49, "work_function_eV": 3.27, "tensile_surface_stress_averaged_over_directions_N_per_m": 1.4, "outer_atoms_move_out_from_slab_middle_A": {"Sm": -0.27}}, "structure": {"origin_choice": 2, "cell": {"a": 4.224, "c": 9.8}, "sites": [["Sm", "2c", 0.25, 0.25, 0.255], ["Pt", "2a", 0.75, 0.25, 0], ["Pt", "2c", 0.25, 0.25, 0.6219], ["Si", "2b", 0.75, 0.25, 0.5], ["Si", "2c", 0.25, 0.25, 0.868]], "relaxed_in": "r²SCAN", "starting_structure": "a calculated one from the Materials Project", "slab": {"atoms": 30, "thickness_A": 11.6, "surface_cell": {"a": 4.22, "b": 10.67, "gamma": 90.0}}}, "ground_state": {"method": "r²SCAN", "program": "our DFT code", "energy_above_hull_meV_per_atom": 0, "magnetic_order_without_4f_moments": "none"}, "notes_on_the_results": {"notes": ["Another cut of this face gives 1.53 J/m², as the mean of its two sides.", "Another cut of this face gives 1.51 J/m²."]}, "run_times": {"this_property": ["The learned potential PET-OMat, first guess at the structure, which DFT may not use (10 atoms): 11 s on 4 vCPUs (Intel Xeon).", "The learned potential PET-OMat, screening and relaxations of candidate slabs, 4 runs (at most 112 atoms): from 26 s (1 face) to 4.1 min (13 faces) on 16 vCPUs, summing to 5.8 min.", "Our DFT code, r²SCAN relaxation in a fixed cell, 6 runs (cell with vacuum): from 18 s (20 atoms, 81 k-points, 4 steps) to 2.0 min (60 atoms, 20 k-points, 6 steps) on 16 vCPUs (AMD EPYC), summing to 5.3 min.", "Our DFT code, r²SCAN single point, 8 runs: from 9 s (10 atoms, 1,183 k-points) to 1.7 min (60 atoms, 42 k-points, cell with vacuum) on 16 vCPUs (AMD EPYC), summing to 5.2 min.", "Our DFT code, r²SCAN single point, 2 runs (10 atoms): 36 s (1,248 k-points) and 50 s (1,326 k-points) on 4 vCPUs.", "Our DFT code, r²SCAN single point (30 atoms, 78 k-points, cell with vacuum): 4 s on one H100 GPU.", "Together these used 4.5 vCPU-hours and 4 s of an H100.", "These runs were for 6 cuts of its faces together."]}}